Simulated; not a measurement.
{"formula": "Ag2GeS3", "space_group": "Imm2", "property": "relaxed structure and formation energy", "method": {"name": "r²SCAN", "program": "dft", "known_error": "On compounds other than oxides and halides in our tests, it missed measured formation enthalpies by 0.06 eV per atom and volumes by 1.6% on average. Its competing phases and elements may have used any of our builds. Put on one zero, their energies agreed within 0.13 meV per atom in nine of ten, but about one magnetic run in fifty ended in another state."}, "notes": ["A learned potential took the relaxation's first steps, and DFT finished it. No distortion of lower symmetry was looked for, except any that an order of spins or orbitals brings, so the crystal may be unstable against one.", "The hull is built from a list of measured and predicted phases of these elements, in the same method. Most of those were relaxed by a learned potential and then loosely by DFT, which in a few left the potential's cell as it was.", "In our tests the cohesive energies of 22 transition metals missed by 0.4 eV per atom on average, and a compound carries its elements' errors in proportion.", "A label such as S1 counts that element's sites, in the structure's order.", "The formation energy is relative to fcc Ag, diamond Ge and orthorhombic S₈.", "r²SCAN puts Cu's and Ag's filled d levels too high, so such a compound's gap is typically 0.6 to 1.1 eV too narrow, and can close."], "caution": "Some of these results are doubtful; see the notes after them.", "values": {"formation_energy_eV_per_atom": -0.273, "energy_above_hull_meV_per_atom": 28, "cohesive_energy_eV_per_atom": 3.35, "band_gap_eV": 0.15, "gap_is_direct": false, "least_direct_gap_eV": 0.26, "density_g_per_cm3": 4.78, "volume_Å3_per_atom": 22.25, "magnetic_order": "none", "dimensions_of_bonding": 3, "is_polar": true, "nearest_neighbours_Å": {"Ge–S": 2.17, "Ag–S": 2.53}, "neighbours": {"Ag": "4 S (1 at 2.53, 2 at 2.54 and 1 at 2.55 Å) [AgS₄ tetrahedron, angles 95 to 117°]", "Ge": "4 S (2 at 2.17 and 2 at 2.37 Å) [GeS₄ tetrahedron, angles 105 to 117°]", "S1": "2 Ge at 2.37 Å and 2 Ag at 2.55 Å", "S2": "1 Ge at 2.17 Å and 3 Ag (1 at 2.53 and 2 at 2.54 Å)"}, "shortest_distances_of_other_pairs_Å": {"Ag–Ag": 3.71, "Ge–Ge": 3.76, "Ag–Ge": 3.89}, "lowest_mixture_of_other_formulas": [{"formula": "Ag10Ge3S11", "space_group": "P-1", "share_of_atoms": 0.8, "formation_energy_eV_per_atom": -0.268, "structure_is_by_analogy": true}, {"formula": "GeS2", "space_group": "P2_1/c", "share_of_atoms": 0.2, "formation_energy_eV_per_atom": -0.402, "structure_is_from": "the Materials Project"}], "energy_above_that_mixture_meV_per_atom": 22}, "measured": ["Measured on Ag2GeS3 (Cmc21): band gap 1.98 eV (optical absorption edge).", "Measured on Ag2GeS3 (orthorhombic, Cmc21): density 4.82 g/cm³ (experimental).", "Measured on Ag2GeS3 (Cmc21): formation enthalpy -198 kJ/mol, or -0.342 eV/atom (298 K, EMF).", "Measured on Ag2GeS3 (Cmc21): formation enthalpy -198 kJ/mol (298 K, EMF).", "Measured on Ag2GeS3 (Cmc21): smallest direct gap 2.13 eV (powder, UV-vis diffuse reflectance).", "Measured on Ag2GeS3 (Cmc21): volume 22.06 Å³/atom (diffraction)."], "structure": {"cell": {"a": 3.761, "b": 11.754, "c": 6.039}, "sites": [["Ag", "4d", 0, 0.342, 0], ["Ge", "2a", 0, 0, 0.028], ["S", "2b", 0, 0.5, 0.2902], ["S", "4d", 0, 0.1575, 0.2161]], "relaxed_in": "r²SCAN", "before_relaxation": {"source": "a calculated one from the Alexandria database", "space_group": "Imm2", "cell": {"a": 3.858, "b": 11.873, "c": 6.006}, "sites": [["Ag", "4d", 0, 0.3405, 0], ["Ge", "2a", 0, 0, 0.0303], ["S", "2b", 0, 0.5, 0.2912], ["S", "4d", 0, 0.1577, 0.2224]]}}, "notes_on_the_results": {"notes": ["With a gap as narrow as this crystal's, r²SCAN can put the wrong valley lowest, as it does in Ge.", "Through its 4 S, Ag shares corners with 7 Ag (Ag–S–Ag 93 to 110°) and 5 Ge. Through its 4 S, Ge shares corners with 10 Ag and 2 Ge (Ge–S–Ge 105°).", "The crystal lies 28 meV per atom above another structure of this formula, one from our own calculations in space group Cc. That structure has a formation energy of −0.301 eV per atom and 21.8 Å³ per atom, and is listed with 12 atoms in its primitive cell. On its own mesh of k-points, that structure's gap is 1.4 eV in r²SCAN.", "Another structure of this formula, one from the Materials Project in space group Cmc2_1, lies 22 meV per atom below the crystal.", "No moments survive from a start with parallel spins.", "The band gap is indirect, from the zone-boundary point k = (0, 1, 0) to Γ. The least direct gap lies at Γ. Here k is in the reciprocal axes of the conventional cell."]}, "run_times": {"relaxation_and_ground_state": ["The learned potential PET-MAD, first guess at the structure, which DFT may not use (6 atoms): 12 s on 4 vCPUs (AMD EPYC).", "r²SCAN single point, 5 runs (6 atoms): from 8 s (64 k-points, spin-polarised) to 16 s (360 k-points) on 4 vCPUs (AMD EPYC), summing to 59 s.", "r²SCAN relaxation (6 atoms, 135 k-points, 6 steps): 17 s on 4 vCPUs (AMD EPYC).", "r²SCAN single point with band energies, 2 runs (6 atoms, 160 k-points): 11 s (bands at 15 k-points) and 29 s (bands at 175 k-points) on 4 vCPUs (AMD EPYC).", "Together these used 8.5 vCPU-minutes."]}}